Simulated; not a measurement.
{"formula": "Fe3Si2O8", "space_group": "P2_1/c", "property": "electric field gradients and quadrupole couplings", "method": {"name": "r²SCAN+U (U = 2.5 eV on Fe)", "program": "dft", "known_error": "In our tests on 74 crystals, none a known magnet or with a U, 83 quadrupole couplings lay typically 10% from the measured ones, but small ones can be far off, and in four salts with nearly degenerate d orbitals Fe's Mössbauer splittings were mostly 1.6 to 3 times too large."}, "notes": ["The gradients are for atoms at rest. Vzz is the tensor's principal value of largest size. A coupling is the size of eQVzz/h, for the isotope's tabulated quadrupole moment Q (Stone, IAEA, INDC(NDS)-0833, 2021). A site's number counts its element's sites in the structure's order.", "The gradients are those of the magnetic state, whose order, uneven filling of the orbitals or slight distortion can give a site a gradient or an asymmetry that the structure's symmetry forbids. Where it makes a site's atoms differ, the largest is given. An NQR line leaves out the hyperfine field of that order, which would split it.", "The remaining notes are on the crystal's structure and ground state.", "In our tests on oxides, the gap in r²SCAN with a U missed measured ones by 0.5 eV on average, and was about as often too wide as too narrow.", "r²SCAN+U can choose the wrong magnetic order, or give one to a crystal that really has none."], "caution": "Some of these results are doubtful; see the notes after them.", "structure": {"cell": {"a": 5.808, "b": 4.834, "c": 10.199, "beta": 91.19}, "sites": [["Fe", "2a", 0, 0, 0], ["Fe", "4e", 0.2599, 0.0015, 0.7267], ["Si", "4e", 0.249, 0.5561, 0.9035], ["O", "4e", 0.0296, 0.7216, 0.8296], ["O", "4e", 0.2357, 0.2241, 0.8938], ["O", "4e", 0.2408, 0.6695, 0.0531], ["O", "4e", 0.4556, 0.695, 0.8183]], "relaxed_in": "r²SCAN+U (U = 2.5 eV on Fe)", "starting_structure": "a calculated one from the Materials Project"}, "values": {"sites": {"Fe1": {"Vzz_1e21_V_per_m2": 15.7, "asymmetry": 0.07}, "Fe2": {"Vzz_1e21_V_per_m2": 4.71, "asymmetry": 0.55}, "Si": {"Vzz_1e21_V_per_m2": 2.5, "asymmetry": 0.31}, "O1": {"Vzz_1e21_V_per_m2": -3.18, "asymmetry": 0.57, "Vzz_axis": "at 87° to its shortest bond (to Si)", "isotope": "17O", "quadrupole_coupling_size_MHz": 1.97, "highest_NQR_line_MHz": 0.558}, "O2": {"Vzz_1e21_V_per_m2": -5.8, "asymmetry": 0.84, "Vzz_axis": "at 82° to its shortest bond (to Si)", "isotope": "17O", "quadrupole_coupling_size_MHz": 3.59, "highest_NQR_line_MHz": 0.974}, "O3": {"Vzz_1e21_V_per_m2": -5.37, "asymmetry": 0.88, "Vzz_axis": "at 82° to its shortest bond (to Si)", "isotope": "17O", "quadrupole_coupling_size_MHz": 3.32, "highest_NQR_line_MHz": 0.897}, "O4": {"Vzz_1e21_V_per_m2": -6.05, "asymmetry": 0.25, "Vzz_axis": "at 85° to its shortest bond (to Si)", "isotope": "17O", "quadrupole_coupling_size_MHz": 3.74, "highest_NQR_line_MHz": 1.11}}}, "ground_state": {"method": "r²SCAN+U", "program": "dft", "energy_above_hull_meV_per_atom": 44, "magnetic_order": "antiferromagnetic"}, "notes_on_the_results": {"notes": ["By Löwdin's projections, O2's p orbital along the axis of Vzz holds 1.82 electrons, and the two across it 1.70 each on average; O3's p orbital along the axis of Vzz holds 1.81 electrons, and the two across it 1.70 each on average; O4's p orbital along the axis of Vzz holds 1.82 electrons, and the two across it 1.69 each on average. These counts move charge from anions to cations, so they compare only between sites with like neighbours, and to about 0.03 electron. In our tests an imbalance of under 0.2 electron followed the gradient poorly.", "Where the asymmetry is near 1, Vzz's sign and axis say little.", "The remaining notes are on the crystal's structure and ground state.", "The electrons with a U may settle in several states, and this is the lowest that a search found in this cell."]}, "run_times": {"this_property": ["r²SCAN+U single point with electric field gradients (26 atoms, 128 k-points, spin-polarised): 47 s on 16 vCPUs (AMD EPYC).", "r²SCAN+U single point (26 atoms, 128 k-points, spin-polarised): 62 s on 16 vCPUs (AMD EPYC).", "Together these used 29 vCPU-minutes."]}}